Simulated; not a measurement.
{"material": "amorphous In₅₉Ga₂₄Al₁₇ oxide", "family": "amorphous oxide semiconductors", "design": {"base": "In", "second": "Ga", "second_percent": 24, "third": "Al", "third_percent": 17, "fourth": null, "fourth_percent": 0}, "nominal_atomic_percent": {"Al": 6.8, "Ga": 9.6, "In": 23.6, "O": 60.0}, "method": "One cell of this glass, which learned potentials quenched from the melt and DFT then relaxed. One cell's values scatter about the glass's. Springs kept the hot anions from pairing. So fast a quench leaves more disorder than a real glass has, and the composition may really crystallise or unmix. VASP then calculated the cells in r²SCAN+rVV10 at one k-point, without spin. A cell counts as relaxed if no force is over 0.15 eV/Å. A learned potential proposes how the ions follow a strain or a field, and directions in which it slides are pinned. That can leave one cell's modulus a fifth too high. The moduli are Voigt's averages, an upper bound. Neighbours are counted within 1.32 times the cation's usual distance to its three nearest anions, and their means are over the cations. The mean bond length averages each kind of bond's median. The formation energy is from the elements' crystals and molecules, whose runs had their own cutoff and k-meshes, with no correction. The electrons' responses are plain r²SCAN's. ε∞ is from our DFT code, by perturbation theory on a 3×3×3 mesh, with the cells as VASP had relaxed them. The ions' part of κ is VASP's, with Born charges from a finite field at one k-point. The spectrum is VASP's, of independent electrons on a 3×3×3 mesh, with the empty bands raised by HSE06's shift. Tauc's line is fitted where α is 30,000 to 200,000 per cm, and no gap is given where it ends well below the cells' lowest transitions. The index is at 633 nm, from our DFT code's ε∞, with that spectrum's dispersion.", "check_against_measurements": {"summary": "Against measurements on dense films and bulk glasses of oxides and oxynitrides, this method's mean error, and its root-mean-square error in a change, were: density 1% low and 5% (45 cases); Young's modulus 18% low and 21% (29 cases); index 1% high and 3% (34 cases); dielectric constant κ 3% low and 37% (76 cases); Tauc gap 13% low and 23% (31 cases, and 1 with no value). Over amorphous materials of all sorts, they were 1% high and 2% for 50 bond lengths, and 1% high and 13% for 53 coordination numbers. No formation energy or thermal conductivity was compared. Those cases had ε∞ from VASP's finite field at one k-point, so the index and κ with our DFT code's ε∞ haven't been compared with measurements.", "properties": {"density": {"bar": "met", "least_change_taken_as_resolved": "12%"}, "Young's modulus": {"bar": "missed, with an error in a change of 21% (23% among films), against a bar of 11% and 64% for predicting no change", "least_change_taken_as_resolved": "26%"}, "refractive index": {"bar": "missed, with an error in a change of 4.1% among films, against a bar of 3.5% and 19% for predicting no change", "least_change_taken_as_resolved": "7%"}, "dielectric constant κ": {"bar": "missed, with an error in a change of 37% (45% among films), against a bar of 15% and 90% for predicting no change", "least_change_taken_as_resolved": "57%"}, "mean bond length": {"bar": "missed, with an error in a change of 2.7% among films, against a bar of 2% and 22% for predicting no change", "least_change_taken_as_resolved": "4%"}, "mean coordination number": {"bar": "missed, with an error in a change of 13% (15% among films), against a bar of 10% and 69% for predicting no change", "least_change_taken_as_resolved": "17%"}}}, "atoms_in_the_cell": {"Al": 7, "Ga": 9, "In": 24, "O": 60}, "density_g_per_cm3": 5.911, "youngs_modulus_gpa": 112.296, "mean_coordination": 5.225, "mean_bond_length_angstrom": 2.05, "formation_energy_ev_per_atom": -2.066, "static_dielectric_constant": 15.393, "refractive_index": 2.037, "bulk_modulus_gpa": 109.241, "shear_modulus_gpa": 42.259, "electronic_dielectric_constant": 3.965, "hse06_gap_between_levels_at_gamma_ev": 2.586, "failures": [], "structure_from_the_learned_potential": {"cubic_cell_side_angstrom": 10.868, "positions_angstrom": {"Al": [[5.944, 7.531, 8.396], [8.968, 7.226, 2.674], [6.326, 1.988, 1.269], [9.575, 8.644, 9.168], [5.898, 9.852, 5.851], [3.297, 8.609, 9.906], [9.09, 2.192, 3.277]], "Ga": [[2.793, 9.242, 2.156], [3.305, 8.027, 6.737], [3.44, 0.276, 4.877], [0.593, 0.294, 10.233], [5.178, 10.469, 0.729], [8.212, 6.32, 10.494], [2.627, 5.222, 5.141], [4.244, 3.166, 3.619], [8.001, 5.065, 7.627]], "In": [[10.256, 4.555, 1.876], [0.115, 6.891, 7.042], [0.779, 7.643, 0.531], [8.027, 7.427, 5.699], [0.671, 7.77, 3.992], [7.496, 10.624, 8.303], [2.103, 2.629, 7.512], [1.145, 1.167, 2.779], [0.145, 4.882, 9.724], [6.01, 7.938, 2.963], [8.726, 10.064, 1.234], [5.695, 2.845, 8.853], [4.168, 10.859, 8.113], [9.158, 10.415, 4.807], [3.212, 5.485, 9.393], [6.89, 4.802, 2.842], [3.281, 5.817, 1.735], [8.765, 2.211, 10.587], [6.664, 1.968, 5.735], [5.131, 4.945, 6.475], [1.103, 10.198, 7.348], [3.028, 2.492, 10.847], [10.251, 4.475, 4.908], [9.909, 1.786, 7.041]], "O": [[5.263, 6.146, 2.383], [9.571, 8.37, 4.555], [4.08, 9.504, 5.907], [8.444, 5.793, 1.375], [8.816, 4.979, 9.242], [10.316, 6.097, 3.304], [4.895, 4.696, 8.507], [0.777, 1.175, 8.557], [6.046, 9.158, 7.625], [9.345, 8.16, 7.479], [4.612, 1.352, 0.865], [3.003, 4.576, 3.456], [2.103, 9.367, 0.391], [2.727, 9.359, 8.36], [3.717, 4.371, 0.332], [5.619, 3.204, 2.374], [6.498, 8.597, 4.839], [2.08, 10.246, 3.562], [9.729, 0.421, 3.011], [5.347, 0.512, 4.955], [0.188, 3.387, 6.571], [1.221, 6.318, 8.639], [6.852, 0.209, 1.105], [7.647, 6.524, 3.804], [4.678, 9.727, 10.017], [8.698, 3.971, 3.588], [0.955, 5.902, 5.325], [3.19, 3.904, 6.277], [1.46, 8.349, 6.166], [5.921, 1.081, 7.687], [4.151, 7.362, 8.385], [10.663, 0.15, 6.046], [3.032, 7.083, 10.775], [10.363, 8.382, 2.003], [1.883, 3.768, 9.278], [9.244, 5.673, 6.371], [6.751, 2.736, 10.549], [3.843, 6.517, 5.726], [7.787, 8.442, 2.023], [10.854, 2.867, 3.204], [9.853, 7.253, 10.214], [6.709, 6.42, 7.114], [8.077, 2.304, 1.819], [8.266, 9.555, 9.846], [0.212, 9.547, 9.263], [0.945, 5.586, 0.806], [5.594, 3.665, 4.873], [1.597, 1.203, 0.706], [9.897, 0.537, 0.252], [6.743, 7.052, 9.83], [2.279, 7.532, 2.685], [3.735, 1.888, 8.944], [8.593, 1.545, 8.557], [3.066, 1.759, 3.745], [2.687, 0.745, 6.562], [7.597, 10.583, 6.166], [6.991, 3.602, 7.183], [10.302, 3.448, 0.138], [4.622, 9.34, 2.105], [8.649, 1.842, 5.046]]}}, "structure_relaxed_by_dft": {"cubic_cell_side_angstrom": 10.838, "positions_angstrom": {"Al": [[5.916, 7.514, 8.37], [8.943, 7.207, 2.69], [6.33, 1.982, 1.261], [9.521, 8.606, 9.138], [5.886, 9.847, 5.822], [3.306, 8.58, 9.839], [9.067, 2.202, 3.284]], "Ga": [[2.758, 9.24, 2.119], [3.292, 8.02, 6.702], [3.423, 0.259, 4.854], [0.668, 0.211, 10.257], [5.18, 10.437, 0.726], [8.159, 6.283, 10.488], [2.618, 5.198, 5.116], [4.222, 3.146, 3.6], [7.974, 5.051, 7.614]], "In": [[10.241, 4.553, 1.87], [0.117, 6.884, 7.03], [0.762, 7.632, 0.473], [8.005, 7.419, 5.692], [0.687, 7.774, 3.978], [7.461, 10.594, 8.294], [2.097, 2.613, 7.502], [1.109, 1.164, 2.799], [0.133, 4.857, 9.685], [5.981, 7.92, 2.958], [8.724, 10.002, 1.242], [5.677, 2.855, 8.854], [4.147, 0.022, 8.098], [9.116, 10.374, 4.788], [3.198, 5.476, 9.368], [6.858, 4.779, 2.875], [3.262, 5.812, 1.722], [8.788, 2.17, 10.568], [6.651, 1.989, 5.721], [5.117, 4.941, 6.454], [1.081, 10.163, 7.335], [3.011, 2.499, 10.835], [10.23, 4.468, 4.904], [9.869, 1.781, 7.017]], "O": [[5.233, 6.124, 2.395], [9.539, 8.338, 4.501], [4.081, 9.463, 5.82], [8.419, 5.756, 1.395], [8.78, 4.929, 9.236], [10.306, 6.096, 3.292], [4.879, 4.697, 8.482], [0.803, 1.129, 8.572], [6.018, 9.125, 7.58], [9.3, 8.158, 7.439], [4.618, 1.353, 0.829], [2.971, 4.552, 3.424], [2.076, 9.393, 0.333], [2.728, 9.334, 8.304], [3.726, 4.373, 0.322], [5.603, 3.178, 2.361], [6.543, 8.641, 4.786], [2.032, 10.193, 3.558], [9.72, 0.438, 3.015], [5.338, 0.546, 4.942], [0.2, 3.369, 6.564], [1.221, 6.34, 8.642], [6.856, 0.201, 1.141], [7.621, 6.501, 3.822], [4.683, 9.703, 9.968], [8.656, 3.965, 3.622], [0.952, 5.888, 5.327], [3.19, 3.88, 6.257], [1.443, 8.336, 6.129], [5.902, 1.085, 7.68], [4.128, 7.34, 8.36], [10.625, 0.143, 6.023], [3.032, 7.092, 10.751], [10.325, 8.377, 1.959], [1.868, 3.768, 9.248], [9.228, 5.664, 6.371], [6.775, 2.71, 10.514], [3.835, 6.505, 5.693], [7.749, 8.388, 2.001], [10.826, 2.885, 3.22], [9.791, 7.207, 10.17], [6.684, 6.412, 7.096], [8.076, 2.31, 1.819], [8.215, 9.51, 9.826], [0.215, 9.451, 9.243], [0.948, 5.58, 0.782], [5.589, 3.688, 4.836], [1.621, 1.198, 0.758], [9.909, 0.487, 0.258], [6.68, 7.002, 9.814], [2.258, 7.521, 2.64], [3.717, 1.902, 8.931], [8.583, 1.524, 8.547], [3.035, 1.742, 3.727], [2.681, 0.739, 6.543], [7.582, 10.575, 6.168], [6.964, 3.589, 7.161], [10.307, 3.422, 0.153], [4.591, 9.315, 2.097], [8.633, 1.841, 5.045]]}}, "run_times": ["r²SCAN response to a field in our DFT code, 4 runs (100 atoms): 25 to 35 s each on one H100."]}